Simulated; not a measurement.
{"formula": "CoO", "space_group": "Fm-3m", "property": "the optical frequencies, with the atoms that move in each", "method": {"name": "lattice dynamics at Γ, starting from the crystal as relaxed in r²SCAN+D4", "program": "our DFT code", "in_general": "The harmonic frequencies at the zone centre of the primitive cell are calculated in the ground state's own method and magnetic order, for a metal or an insulator. They leave out the longitudinal shift, anharmonicity and the rest of the zone, so they can't show that a crystal is stable. Against 15 or more crystals' measurements, r²SCAN's and HSE06's highest frequency was typically 2 or 3% off, more if soft. Our DFT code gives the force constants, or VASP the forces on displaced atoms, from which our own scripts take them. The scripts impose the crystal's symmetry and the acoustic sum rule, and find the modes."}, "values": {"lowest_optical_vibration_at_Γ_in_cm⁻¹": null, "highest_vibration_at_Γ_without_the_longitudinal_shift_in_cm⁻¹": null}, "structure": {"cell": {"a": 4.222}, "sites": [["Co", "4a", 0, 0, 0], ["O", "4b", 0.5, 0.5, 0.5]], "relaxed_in": "r²SCAN+D4", "starting_structure": "a measured one from the Crystallography Open Database"}, "notes_on_the_results": {"notes": ["Optical vibrations: no result. This run in r²SCAN+D4, on its own k-mesh, didn't regain the gap that the ground state's run has."]}, "run_times": {"this_calculation": ["Our DFT code, r²SCAN+D4 finite-difference Γ-point phonons with their ground state, stopped by an error (4 atoms, 784 k-points, spin-polarised): 4 s on 16 vCPUs (AMD EPYC)."]}}